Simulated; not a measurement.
{"formula": "Sc2(CO3)3", "space_group": "I2_13", "property": "Seebeck coefficient against doping and temperature", "of": {"carriers": "holes"}, "method": {"name": "Boltzmann equation at a constant relaxation time, on r²SCAN's bands with spin–orbit coupling", "program": "The DFT code and BoltzTraP2 26.3.1", "known_error": "In our only tests with gaps over 1 eV in r²SCAN, on three oxides and TiCoSb, whose gaps reach 2.2 eV, it fell short of all 14 measured coefficients, typically by a third."}, "notes": ["BoltzTraP2 interpolated the bands from 19 k-points that symmetry leaves distinct, and misses further points near the edges by about 4 meV.", "Each mass is that of one parabolic band with as many holes and the same conductivity or Seebeck coefficient.", "While one sign of carrier conducts, the coefficient depends on how the relaxation time changes with energy, and not on its length. The second set of values has scattering in proportion to the density of states, which in doped crystals missed measurements by more, nearly always falling short, and sometimes had the wrong sign.", "Doping only moves the Fermi level in the static crystal's bands, which is crude at 10²¹ per cm³. Phonon drag and polarons are left out, and whether the crystal can be so doped or so heated isn't calculated.", "The remaining notes are on the crystal's structure and ground state.", "The gap in r²SCAN is typically 20 to 30% too narrow, by our tests."], "caution": "Some of these results are doubtful; see the notes after them.", "values": {"net_doping_per_cm3": [1e+18, 1e+19, 1e+20, 1e+21], "seebeck_coefficient_microvolt_per_K": {"300 K": [829, 630, 432, 231], "600 K": [853, 655, 456, 255], "900 K": [875, 676, 478, 278]}, "seebeck_coefficient_with_scattering_by_density_of_states_microvolt_per_K": {"300 K": [852, 653, 455, 259], "600 K": [870, 672, 473, 272], "900 K": [883, 685, 486, 286]}, "conductivity_over_relaxation_time_1e18_per_ohm_m_s": {"300 K": [0.0012, 0.012, 0.12, 1.1], "600 K": [0.00083, 0.0083, 0.082, 0.79], "900 K": [0.00062, 0.0062, 0.062, 0.6]}, "fermi_level_below_the_valence_band_top_eV": {"300 K": [-0.21, -0.15, -0.09, -0.02], "600 K": [-0.45, -0.33, -0.21, -0.09], "900 K": [-0.7, -0.52, -0.34, -0.16]}, "conductivity_mass_in_electron_masses": {"300 K": [23, 23, 24, 25], "600 K": [34, 34, 34, 36], "900 K": [45, 45, 45, 47]}, "seebeck_mass_in_electron_masses": {"300 K": [13, 13, 13, 12], "600 K": [8.1, 8.1, 8.1, 7.6], "900 K": [6.4, 6.4, 6.4, 6.1]}, "highest_power_factor_over_relaxation_time_1e10_W_per_m_K2_s": {"300 K": 6.1, "600 K": 5.2, "900 K": 4.6}, "doping_at_that_power_factor_per_cm3": {"300 K": 1e+21, "600 K": 1e+21, "900 K": 1e+21}, "seebeck_coefficient_at_that_power_factor_microvolt_per_K": {"300 K": 231, "600 K": 255, "900 K": 278}, "gap_of_these_bands_eV": 5.17}, "structure": {"cell": {"a": 8.806}, "sites": [["Sc", "8a", 0.0421, 0.0421, 0.0421], ["C", "12b", 0.3556, 0, 0.25], ["O", "12b", 0.498, 0, 0.25], ["O", "24c", 0.0173, 0.1249, 0.2824]], "relaxed_in": "r²SCAN", "starting_structure": "a guess, made by putting other elements into another crystal's structure, and relaxing or resizing it with learned potentials"}, "ground_state": {"method": "r²SCAN", "program": "dft", "energy_above_hull_meV_per_atom": 0, "magnetic_order": "none"}, "notes_on_the_results": {"notes": ["The holes are so heavy that they may hop rather than move in bands, which the calculation assumes.", "The bands have a gap of 5.17 eV, against a gap of 5.17 eV without spin–orbit coupling.", "Within 0.3 eV of their top, the valence bands have maxima at H (one valley, shared by 2 bands), at P (2 valleys, 0.01 eV lower), at Γ (one valley, shared by 3 bands of one spin, 0.09 eV lower), at a point near k = (0.47, 0, 0) (one valley, in one spin–orbit branch, 0.19 eV lower) and further off at other points. Here k is in the reciprocal axes of the conventional cell. Valleys with a barrier of under 15 meV between them count as one. Where the coupling parts the spins, a valley that is named for a point may lie beside it.", "The highest power factor is sought among the dopings of 10¹⁷ to 10²¹ per cm³ that give the coefficient the carriers' own sign, and leave the Fermi level within 0.5 eV of the gap. At 300, 600 and 900 K it is still rising at one of those limits."]}, "run_times": {"this_property": ["r²SCAN+SOC single point with band energies, 2 runs (28 atoms, 3×3×3 k-mesh): 32 s (bands at 11 k-points) and 67 s (bands at 40 k-points) on 16 vCPUs (Intel Xeon).", "BoltzTraP2, band interpolation and Boltzmann transport (28 atoms, 64 bands, 19 irreducible k-points): 9 s on 4 vCPUs (AMD EPYC).", "BoltzTraP2, band interpolation and search for valleys (28 atoms, 64 bands, 19 irreducible k-points): 3 s on 4 vCPUs (AMD EPYC).", "Together these used 27 vCPU-minutes."]}}